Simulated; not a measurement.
{"formula": "Cu2VO5", "space_group": "Pnnm", "property": "effective masses", "method": {"name": "r²SCAN without spin–orbit coupling or phonons, as the bare bands' conductivity masses, averaged over each edge's carriers at 300 K", "program": "The DFT code and BoltzTraP2 26.3.1", "known_error": "We have no test on magnets or on bands as narrow as its electrons' and holes', whose masses depend strongly on the functional, and whose real carriers often hop as small polarons."}, "notes": ["A carrier's mass is the harmonic mean over directions.", "The distance to the next band is the least at one k-point, among the states within 0.1 eV of the edge.", "The moments are held in their order, which a real crystal may have lost at 300 K. Another order, even of nearly the same energy, can halve or double a heavy mass.", "Coordinates of k are in the reciprocal axes of the conventional cell.", "The remaining notes are on the crystal's structure and ground state.", "r²SCAN can choose the wrong magnetic order, or give one to a crystal that really has none."], "caution": "Some of these results are doubtful; see the notes after them.", "values": {"electron_mass_mₑ": 3.9, "electron_masses_by_direction_mₑ": {"along a": 1.9, "along b": 8.3, "along c": 8.5}, "electron_density_of_states_mass_mₑ": 4.3, "effective_density_of_conduction_states_at_300_K_per_cm3": 2.3e+20, "conduction_bottom_at": "zone-boundary point k = (0.5, 0, 0)", "distance_to_the_next_conduction_band_of_its_spin_eV": 0.0, "hole_mass_mₑ": 6.4, "hole_masses_by_direction_mₑ": {"along c": 4.1, "along a": 7.9, "along b": 11}, "hole_density_of_states_mass_mₑ": 7.4, "effective_density_of_valence_states_at_300_K_per_cm3": 5e+20, "valence_top_at": "near k = (0.5, 0.01, 0.35)", "distance_to_the_next_valence_band_of_its_spin_eV": 0.0}, "structure": {"cell": {"a": 8.072, "b": 9.13, "c": 5.629}, "sites": [["Cu", "4e", 0, 0, 0.248], ["Cu", "4g", 0.3557, 0.1005, 0], ["V", "4g", 0.2685, 0.7449, 0], ["O", "4g", 0.1259, 0.07, 0], ["O", "4g", 0.3705, 0.5712, 0], ["O", "4g", 0.4069, 0.8947, 0], ["O", "8h", 0.1501, 0.7548, 0.2415]], "relaxed_in": "r²SCAN", "starting_structure": "a calculated one from the Alexandria database"}, "ground_state": {"method": "r²SCAN", "program": "dft", "energy_above_hull_meV_per_atom": 53, "magnetic_order": "antiferromagnetic"}, "notes_on_the_results": {"notes": ["HSE06 puts the conduction bottom at zone-boundary point k = (0, 0.5, 0.5), so the electrons' masses may differ from these.", "The gap of these bands, 0.36 eV, is well under HSE06's, 1.57, but HSE06 can overstate the gaps of such compounds, so either may be the nearer.", "The real crystal may be a metal, without these band edges.", "The remaining notes are on the crystal's structure and ground state.", "Without a U, the gap in r²SCAN of a compound with moments on an open d shell can be several times too narrow."]}, "run_times": {"this_property": ["r²SCAN single point with band energies, 8 runs (32 atoms, 90 k-points, spin-polarised): from 60 s (bands at 1 k-point) to 3.3 min (bands at 215 k-points) on 16 vCPUs (AMD EPYC), summing to 19 min.", "BoltzTraP2, band interpolation and Boltzmann transport (32 atoms, 22 bands, 382 irreducible k-points): 6 s on 4 vCPUs (AMD EPYC).", "Together these used 4.9 vCPU-hours."]}}